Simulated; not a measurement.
{"formula": "La4RhAsTe2", "space_group": "P2/m", "property": "Bader charges", "method": {"name": "r²SCAN+rVV10, with Bader's analysis of the density", "program": "our DFT code", "known_error": "In our tests on over 100 crystals, our DFT code's and VASP's mean charges of an element differed by 0.01 e in the median, and by about 0.3 e at most, in perchlorates, where our DFT code's match a calculation with all the electrons."}, "notes": ["A Bader charge is not an oxidation state: in a salt it's usually smaller, and in an alloy it also counts how the atoms share the space.", "Our own script averages the atoms' charges, and gives any maximum of the density on a bond between two like atoms of a non-metal or metalloid to those atoms.", "Electrons between the atoms, as in an electride, count as an atom's unless the density has a maximum there.", "The values leave out spin–orbit coupling."], "caution": "The crystal's structure or ground state is in some doubt; see the notes after the results.", "values": {"mean_charges_e": {"La": 1.55, "Rh": -1.84, "As": -1.74, "Te": -1.3}, "mean_basin_volumes_Å3": {"La": 23.7, "Rh": 33.7, "As": 35.2, "Te": 42.5}}, "structure": {"cell": {"a": 7.603, "b": 4.369, "c": 7.851, "beta": 107.44}, "sites": [["La", "2m", 0.2412, 0, 0.7894], ["La", "2n", 0.2389, 0.5, 0.2211], ["Rh", "1a", 0, 0, 0], ["As", "1e", 0.5, 0.5, 0], ["Te", "1f", 0, 0.5, 0.5], ["Te", "1g", 0.5, 0, 0.5]], "relaxed_in": "r²SCAN+rVV10", "starting_structure": "a calculated one from the Alexandria database"}, "ground_state": {"method": "r²SCAN+rVV10", "program": "our DFT code", "energy_above_hull_meV_per_atom": 64, "magnetic_order": "ferromagnetic", "kind_of_order_is_decided_in_this_method": false}, "notes_on_the_results": {"notes": ["The remaining notes are on the crystal's structure and ground state.", "The magnetic order is undecided, since a rougher run with opposed spins, which are slight within the atomic spheres, ended near or below parallel spins and wasn't followed up. DFT often gives a metal weak moments that the real one lacks, so this one's may not be real."]}, "run_times": {"this_property": ["Our DFT code, r²SCAN+rVV10 single point with Bader charges (8 atoms, 384 k-points, spin-polarised): 69 s on 16 vCPUs (Intel Xeon)."]}}